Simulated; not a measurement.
{"formula": "Ni4RhPt", "space_group": "P4/mmm", "property": "relaxed structure and formation energy", "method": {"name": "r²SCAN", "program": "dft", "known_error": "On magnetic metals in our tests, it missed measured formation enthalpies by 0.08 eV per atom and volumes by 2% on average. Its competing phases and elements may have used any of our builds. Put on one zero, their energies agreed within 0.13 meV per atom in nine of ten, but about one magnetic run in fifty ended in another state."}, "notes": ["A learned potential took the relaxation's first steps, and DFT finished it. No distortion of lower symmetry was looked for, except any that an order of spins or orbitals brings, so the crystal may be unstable against one.", "The values with spin–orbit coupling rest on a further run, with no atom moved and the spins started along c. All the others leave it out.", "The hull is built from a list of measured and predicted phases of these elements, in the same method. Most of those were relaxed by a learned potential and then loosely by DFT, which in a few left the potential's cell as it was.", "In our tests the cohesive energies of 22 transition metals missed by 0.4 eV per atom on average, and a compound carries its elements' errors in proportion.", "The states at the Fermi level are averaged over about 0.1 eV.", "A label such as Ni1 counts that element's sites, in the structure's order.", "The formation energy is relative to ferromagnetic fcc Ni, fcc Rh and fcc Pt.", "Our list of phases has no other structure of this formula, so none was compared.", "The magnetic orders were compared without spin–orbit coupling, which is strong on Rh, and can change which is lowest.", "r²SCAN can give a metal moments that are too large, or that the real one lacks, and can choose the wrong order."], "values": {"formation_energy_eV_per_atom": -0.006, "energy_above_hull_meV_per_atom": 54, "cohesive_energy_eV_per_atom": 4.96, "band_gap_eV": 0.0, "states_at_fermi_level_per_eV_per_atom": 1.18, "unenhanced_sommerfeld_coefficient_mJ_per_K2_per_mol_of_atoms": 2.78, "density_g_per_cm3": 12.19, "volume_Å3_per_atom": 12.1, "magnetic_order": "ferromagnetic", "kind_of_order_is_decided_in_this_method": true, "net_moment_μB_per_formula_unit": 4.48, "formation_energy_with_spin_orbit_eV_per_atom": -0.005, "band_gap_with_spin_orbit_eV": 0.0, "states_at_fermi_level_with_spin_orbit_per_eV_per_atom": 1.18, "dimensions_of_bonding": 3, "is_polar": false, "nearest_neighbours_Å": {"Ni–Ni": 2.47, "Ni–Rh": 2.58, "Ni–Pt": 2.62}, "neighbours": {"Ni1": "8 Ni (4 at 2.47 and 4 at 2.62 Å) and 4 Pt at 2.62 Å [cuboctahedron]", "Ni2": "8 Ni (4 at 2.47 and 4 at 2.62 Å) and 4 Rh at 2.58 Å [cuboctahedron]", "Rh": "8 Ni at 2.58 Å and 4 Rh at 2.62 Å [cuboctahedron]", "Pt": "8 Ni at 2.62 Å and 4 Pt at 2.62 Å [cuboctahedron]"}, "lowest_mixture_of_other_formulas": [{"formula": "Ni3Pt", "space_group": "Pm-3m", "share_of_atoms": 0.667, "formation_energy_eV_per_atom": -0.09, "structure_is_from": "the Materials Project"}, {"formula": "Ni4Rh", "space_group": "I4/m", "share_of_atoms": 0.208, "formation_energy_eV_per_atom": -0.002, "structure_is_from": "Alexandria"}, {"formula": "Rh", "share_of_atoms": 0.125}], "energy_above_that_mixture_meV_per_atom": 54}, "structure": {"cell": {"a": 2.622, "c": 10.556}, "sites": [["Ni", "2g", 0, 0, 0.3245], ["Ni", "2h", 0.5, 0.5, 0.17], ["Rh", "1a", 0, 0, 0], ["Pt", "1d", 0.5, 0.5, 0.5]], "relaxed_in": "r²SCAN", "before_relaxation": {"source": "a calculated one from the Alexandria database", "space_group": "P4/mmm", "cell": {"a": 2.648, "c": 10.663}, "sites": [["Ni", "2g", 0, 0, 0.3244], ["Ni", "2h", 0.5, 0.5, 0.1697], ["Rh", "1a", 0, 0, 0], ["Pt", "1d", 0.5, 0.5, 0.5]]}}, "run_times": {"relaxation_and_ground_state": ["The learned potential PET-OMat, first guess at the structure, which DFT may not use (6 atoms): 7 s on 4 vCPUs (AMD EPYC).", "r²SCAN single point, 18 runs: from 9 s (6 atoms, 144 k-points, spin-polarised) to 43 s (12 atoms, 338 k-points, spin-polarised, light settings) on 4 vCPUs, summing to 6.4 min.", "r²SCAN single point, 13 runs (12 atoms, spin-polarised): from 11 s (324 k-points, light settings) to 48 s (384 k-points, light settings) on 16 vCPUs, summing to 4.8 min.", "r²SCAN relaxation, 5 runs (spin-polarised): from 14 s (6 atoms, 512 k-points, 5 steps) to 67 s (12 atoms, 252 k-points, 7 steps) on 16 vCPUs, summing to 2.2 min.", "r²SCAN single point, 3 runs (12 atoms, 324 k-points, spin-polarised, light settings): 2.8 to 5.2 min each on 4 vCPUs, summing to 12 min.", "r²SCAN single point (12 atoms, 324 k-points, spin-polarised, light settings): 4.0 min on 16 vCPUs (AMD EPYC).", "r²SCAN single point with band energies (6 atoms, 1,352 k-points, bands at 275 k-points, spin-polarised): 17 s on 16 vCPUs (AMD EPYC).", "r²SCAN single point with density of states (6 atoms, 363 k-points, 2,904-point k-mesh for the density of states, spin-polarised): 22 s on 16 vCPUs (Intel Xeon).", "r²SCAN+SOC single point with density of states (6 atoms, 363 k-points, 2,904-point k-mesh for the density of states): 25 s on 16 vCPUs (AMD EPYC).", "Together these used 4.4 vCPU-hours."]}}